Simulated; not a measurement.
{"formula": "Ca3Ti2Si3O12", "space_group": "Ia-3d", "property": "Bader charges", "method": {"name": "r²SCAN+U (U = 1.4 eV on Ti), with Bader's analysis of the density", "program": "our DFT code", "known_error": "In our tests on over 100 crystals, our DFT code's and VASP's mean charges of an element differed by 0.01 e in the median, and by about 0.3 e at most, in perchlorates, where our DFT code's match a calculation with all the electrons."}, "notes": ["A Bader charge is not an oxidation state: in a salt it's usually smaller, and in an alloy it also counts how the atoms share the space.", "Our own script averages the atoms' charges, and gives any maximum of the density on a bond between two like atoms of a non-metal or metalloid to those atoms.", "The remaining notes are on the crystal's structure and ground state.", "r²SCAN+U can choose the wrong magnetic order, or give one to a crystal that really has none.", "A U can give moments to a compound with one d electron that really has none, as it does the metal SrVO₃, and VO₂, whose ions really pair."], "caution": "The crystal's structure or ground state is in some doubt; see the notes after the results.", "values": {"mean_charges_e": {"Ca": 1.62, "Ti": 2.11, "Si": 3.3, "O": -1.58}, "mean_basin_volumes_Å3": {"Ca": 11.3, "Ti": 8.1, "Si": 2.9, "O": 13.9}}, "structure": {"cell": {"a": 12.166}, "sites": [["Ca", "24c", 0.125, 0, 0.25], ["Ti", "16a", 0, 0, 0], ["Si", "24d", 0.375, 0, 0.25], ["O", "96h", 0.0403, 0.0485, 0.6567]], "relaxed_in": "r²SCAN+U (U = 1.4 eV on Ti)", "starting_structure": "a calculated one from the Materials Project"}, "ground_state": {"method": "r²SCAN+U", "program": "our DFT code", "energy_above_hull_meV_per_atom": 0, "magnetic_order": "antiferromagnetic", "kind_of_order_is_decided_in_this_method": false}, "notes_on_the_results": {"notes": ["The remaining notes are on the crystal's structure and ground state.", "The magnetic order is undecided, since the lowest states are too close to rank with confidence.", "The gap depends on the order: in r²SCAN+U and on the same k-points, another state, with a net moment of 0.5 μB per formula unit, has a gap that is 0.06 eV narrower."]}, "run_times": {"this_property": ["Our DFT code, r²SCAN+U single point with Bader charges (80 atoms, 4×4×4 k-mesh, spin-polarised): 69 s on 16 vCPUs (AMD EPYC)."]}}